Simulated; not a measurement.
{"formula": "Sr2NiPd2", "space_group": "Immm", "property": "magnetic ground state among collinear orders", "method": {"name": "r²SCAN", "program": "dft", "known_error": "On metals of V to Ni other than oxides and halides in our tests, it told rightly whether a magnet has a net moment or is an antiferromagnet in 82 of 96, made strong magnets' net moments 14% too large on average, and gave moments to 13 of 22 that have no magnetic order. Its competing phases and elements may have used any of our builds. Put on one zero, their energies agreed within 0.13 meV per atom in nine of ten, but about one magnetic run in fifty ended in another state."}, "notes": ["The moments are spins alone, and a site's is that within a sphere whose radius is about 0.4 of its atom's shortest bond.", "Plain r²SCAN's moments in the antiferromagnetic metals that we tested were about right where the measured ones are large, but 1 to 2 μB too high where those are about 2 μB or less. Plain r²SCAN also gives moments, small or large, to many metals that have no magnetic order."], "caution": "Some of these results are doubtful; see the notes after them.", "structure": {"cell": {"a": 4.361, "b": 5.606, "c": 9.204}, "sites": [["Sr", "4i", 0, 0, 0.3048], ["Ni", "2b", 0, 0.5, 0.5], ["Pd", "4g", 0, 0.2437, 0]], "relaxed_in": "r²SCAN", "starting_structure": "a calculated one from the Alexandria database"}, "values": {"magnetic_order": "antiferromagnetic", "kind_of_order_is_decided_in_this_method": false, "net_moment_μB_per_formula_unit": 0.0, "site_moments_μB": {"Ni": [0.28, -0.28]}, "list_of_orders": [{"order": "the ground state's order (spins opposed in all of the Ni–Ni pairs at 5.61 Å)", "energy_meV_per_magnetic_atom": -1.4}, {"order": "no moments", "energy_meV_per_magnetic_atom": 0}]}, "ground_state": {"method": "r²SCAN", "program": "dft", "energy_above_hull_meV_per_atom": 87}, "notes_on_the_results": {"notes": ["By their coarse meshes of k-points, the list's energies can be several meV off.", "The magnetic order is undecided, since the lowest states are too close to rank with confidence. The values are for one of them. Spins are parallel out to 4.36 Å, and opposed in all of the Ni–Ni pairs at 5.61 Å and in half at 5.81 Å. The spins form alternating (011) layers, 4.8 Å apart. Only some starts reach its moments, and DFT often gives such a metal moments that the real one lacks, so this one's may not be real.", "This is the lowest state found from seven collinear starts. The list's distances and energies, per Ni, are from rougher runs with fewer k-points, on the structure relaxed from parallel spins. With the full k-points, and relaxed only where that promised a gain, this state lies 0.3 meV per Ni below the state without moments. Relaxing this order promised next to no gain, so its structure is the one to which the parallel start relaxed."]}}